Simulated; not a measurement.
{"formula": "K2Ca(SeO3)2", "space_group": "R-3m", "property": "band gap", "method": {"name": "HSE06, without phonons or spin–orbit coupling, but for the values that name the coupling", "program": "dft", "known_error": "In our tests on crystals other than halides to which it gave 4 to 6 eV, HSE06 missed 14 measured band gaps by 0.4 eV on average, nearly always too narrow, and 28 edges of absorption by as much, either way."}, "notes": ["HSE06's band edges were sought on its k-mesh, at points where the ground state's bands lie at or near their edges, and where its own levels pointed to a narrower gap. So a place that symmetry doesn't fix is usually taken from those bands, and is only rough.", "Coordinates of k are in the reciprocal axes of the conventional cell."], "structure": {"cell": {"a": 5.77, "c": 18.984}, "sites": [["K", "6c", 0, 0, 0.1962], ["Ca", "3a", 0, 0, 0], ["Se", "6c", 0, 0, 0.3775], ["O", "18h", 0.1547, 0.8453, 0.5859]], "relaxed_in": "r²SCAN", "starting_structure": "a calculated one, made by putting other elements into a structure from the Materials Project or the Crystallography Open Database and relaxing it with the learned potential PET-OMat"}, "values": {"band_gap_eV": 5.81, "gap_type": "indirect", "valence_top_at": "zone-boundary point k = (0, 0.5, 1)", "conduction_bottom_at": "near k = (0.32, 0.29, 0.1)", "least_direct_gap_eV": 5.86, "least_direct_gap_at": "near k = (0.34, 0.34, 0)", "band_gap_with_spin_orbit_eV": 5.8}, "ground_state": {"method": "r²SCAN", "program": "dft", "energy_above_hull_meV_per_atom": 0, "band_gap_eV": 4.86, "magnetic_order": "none"}, "notes_on_the_results": {"notes": ["The gap with spin–orbit coupling is HSE06's, less the 0.01 eV that the coupling takes from the gap in r²SCAN on this structure."]}, "run_times": {"this_property": ["HSE06 single point with band energies (11 atoms, 36 k-points, bands at 4 k-points): 21 s on 16 vCPUs (Intel Xeon).", "r²SCAN+SOC single point with band energies (11 atoms, 4×4×4 k-mesh, with a search for the band edges over many further k-points): 10 s on 16 vCPUs (Intel Xeon).", "Together these used 8.3 vCPU-minutes.", "Of these, the runs added for a study of the band edges with spin–orbit coupling (methods run: r²SCAN+SOC) used 2.7 vCPU-minutes.", "A calculation may also rest on runs that weren't added for it."]}}